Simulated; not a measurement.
{"title": "GeH₃C₄H₉(g) → GeH₂C₄H₉* + H*, at the two atoms of one dimer (bare Si and bare Si) on Si(001)-2×1", "sort": "dissociative adsorption", "process": "epitaxy on Si from the vapour, or its doping, pretreatment or contamination", "equation": "GeH₃C₄H₉(g) → GeH₂C₄H₉* + H*", "surface": "Si(001)-2×1: rows of dimers, eight to a cell. It is clean. The site is the two atoms of one dimer (Si and Si), which are bare. In the equation, * marks a group on the surface.", "molecules": ["isobutylgermane"], "series": [{"series": "dissociative adsorption, as the reaction changes (crystal: Si; face: (001)-2×1; cover of the other sites: none; at the two atoms of one dimer (bare Si and bare Si))", "what_changes": "the reaction", "here": "GeH₃C₄H₉(g) → GeH₂C₄H₉* + H*"}, {"series": "dissociative adsorption, as the crystal changes (reaction: GeH₃C₄H₉(g) → GeH₂C₄H₉* + H*; face: (001)-2×1; cover of the other sites: none; site: the two atoms of one dimer)", "what_changes": "the crystal", "here": "Si, at the two atoms of one dimer (bare Si and bare Si)"}, {"series": "dissociative adsorption, as the face changes (reaction: GeH₃C₄H₉(g) → GeH₂C₄H₉* + H*; crystal: Si; cover of the other sites: none)", "what_changes": "the face", "here": "(001)-2×1, at the two atoms of one dimer (bare Si and bare Si)"}, {"series": "dissociative adsorption, as the cover of the other sites changes (reaction: GeH₃C₄H₉(g) → GeH₂C₄H₉* + H*; crystal: Si; face: (001)-2×1; at the two atoms of one dimer (bare Si and bare Si))", "what_changes": "the cover of the other sites", "here": "none"}, {"series": "dissociative adsorption, as the site changes (reaction: GeH₃C₄H₉(g) → GeH₂C₄H₉* + H*; crystal: Si; face: (001)-2×1; cover of the other sites: none)", "what_changes": "the site", "here": "at the two atoms of one dimer (bare Si and bare Si)"}], "method": {"slab": "The slab has 7 atomic layers, and was built at the bulk's r²SCAN+rVV10 lattice constants. Its lowest two layers are held, as is the underside's ending of H. The top's reconstruction and cover were chosen, and weren't tested against others. For this record DFT relaxed all but the 64 held atoms of the slab's 144 (Si₁₁₂H₃₂), in a periodic cell of 15.37 by 15.37 Å at 90° (2.36 nm²) that is 27.5 Å high.", "dft": "Plane-wave PAW DFT in our DFT code, with a cutoff of 510 eV (around which the plane waves fade out), the single k-point (0.25, 0.25), Gaussian smearing of 0.02 eV and a dipole correction. Each gas is one molecule in a box, at the same cutoff. Structures were converged on r²SCAN+rVV10's own forces, to 0.03 eV/Å unless a doubt says otherwise, by our optimiser, in which a learned potential only chooses the next point. Each energy is then a single point with a search for lower electronic states, magnetic ones included. The values in HSE06-D3(BJ), rev-vdW-DF2 and RPBE are such single points on r²SCAN+rVV10's structures, and not those methods' own minima or saddles. RPBE has no dispersion term, so can put a state that dispersion binds, as it does a large adsorbed molecule, far too high.", "search": "Paths were searched with the potential PET-MAD (PET-MAD-S 1.6, learned from r²SCAN without spin), with D3(BJ) added. From 2 choices of reacting atoms it relaxed 256 poses with the bonds half made, tried to climb from 39 of them to saddles, and drove the bonds from 20 other starts, and found 12 paths, repeats included. Some of those tries were on this slab with its other bare atoms of group IV capped by H, since the potential can let them catch the fragments. A saddle from there was only a first guess on the bare slab. 4 of the lowest paths were then tried in DFT. The record gives one that runs downhill from the gas if there is one, and otherwise the lowest, preferring those without side reactions. Each saddle has a negative curvature in DFT, and was followed down on both sides. A lower path, or another reaction altogether, may exist. Any barrier between the gas and the path's start wasn't searched for in DFT.", "zero_point_terms": "They are harmonic, from the vibrations of 13 atoms at and around the reacting bonds, with all the others held. Each is for r²SCAN+rVV10's own states, and needn't suit a method whose value is between others. None is given for a value whose free molecule isn't wholly among those atoms.", "warnings": "The optimiser's points go through the program's interface for dynamics, which can warn of a trajectory's energy whenever the search jumps to an unrelated structure. A real change of electronic state at a given structure shows against its single point, and is then listed as a doubt."}, "known_errors": ["This sort of step missed our check against measurements. Against 3 measured activation energies of hydrides' and HCl's sticking on Si(001) and Ge(001), with zero-point terms added and the lowest of our mechanisms for each, r²SCAN+rVV10 was off by 0.33 eV on average (98% of their mean size), and too low in each. On the same structures the error was 0.26 eV (77%) in HSE06-D3(BJ), 0.21 eV (62%) in rev-vdW-DF2, 0.19 eV (57%) in RPBE. An apparent activation energy of sticking is only a rough measure of the saddle's energy from the gas.", "In 94 random steps of this kind, a second search with two to four times the tries found a path more than 0.1 eV lower, or one with no barrier, in 6, where barriers averaged 1.0 eV. Six slower ones hadn't ended, and neither search can find a mechanism that wasn't among its routes.", "On our structures, mostly of non-metals, VASP's single points repeated 133 of r²SCAN+rVV10's barriers to 0.008 eV on average (1% of their mean size), and 159 reaction energies to 0.012 eV (1%). A finer k-mesh moved such values by under 0.01 eV on average (under 1%), and by 0.17 eV at most.", "Energies are electronic ones, extrapolated to no smearing, with no zero-point, thermal or entropy terms and no spin–orbit coupling. They hold for this slab and coverage, and the slab's size wasn't varied for this case."], "reacting_bonds": {"site_and_mechanism": "GeH₂C₄H₉ goes to a surface Si atom and H to the other", "bonds_to_form": ["Ge145–Si11", "H159–Si12"], "bonds_to_break": ["Ge145–H159"]}, "outcome": "One saddle was found on the path.", "values": [{"quantity": "barrier", "definition": "The energy of the saddle less that of the adsorbed complex. The path itself starts 0.09 eV above the latter, and no barrier between those two was calculated.", "eV": {"r²SCAN+rVV10": 0.31, "HSE06-D3(BJ)": 0.32, "rev-vdW-DF2": 0.33, "RPBE": 0.26}, "agreement": "The slab's 3 methods with dispersion span 0.02 eV, or 6% of r²SCAN+rVV10's value.", "zero_point_term_to_add_eV": {"r²SCAN+rVV10": -0.02}}, {"quantity": "saddle's energy from the gas", "definition": "The energy of the saddle less that of the reactants apart. It's negative where the saddle lies below the gas's level.", "eV": {"r²SCAN+rVV10": -0.54, "HSE06-D3(BJ)": -0.7, "rev-vdW-DF2": -0.48, "RPBE": 0.26}, "agreement": "The slab's 3 methods with dispersion agree on the sign, and span 0.22 eV, or 41% of r²SCAN+rVV10's value. RPBE, without dispersion, has the opposite sign to r²SCAN+rVV10."}, {"quantity": "reverse barrier", "definition": "The energy of the saddle less that of the path's end.", "eV": {"r²SCAN+rVV10": 2.16, "HSE06-D3(BJ)": 2.14, "rev-vdW-DF2": 2.01, "RPBE": 1.88}, "agreement": "The slab's 3 methods with dispersion span 0.15 eV, or 7% of r²SCAN+rVV10's value.", "zero_point_term_to_add_eV": {"r²SCAN+rVV10": -0.05}}, {"quantity": "adsorption energy", "definition": "The energy of the adsorbed complex less that of the reactants apart. It's negative where the gas binds, before it reacts. Only places near the reacting sites were searched.", "eV": {"r²SCAN+rVV10": -0.85, "HSE06-D3(BJ)": -1.01, "rev-vdW-DF2": -0.8, "RPBE": 0.0}, "agreement": "The slab's 3 methods with dispersion agree on the sign, and span 0.21 eV, or 25% of r²SCAN+rVV10's value."}, {"quantity": "reaction energy", "definition": "The energy of the path's end less that of the reactants apart. It's negative where the step releases energy. The product is the minimum in which this path ends, and may not be the lowest.", "eV": {"r²SCAN+rVV10": -2.7, "HSE06-D3(BJ)": -2.84, "rev-vdW-DF2": -2.49, "RPBE": -1.62}, "agreement": "The slab's 3 methods with dispersion agree on the sign, and span 0.35 eV, or 13% of r²SCAN+rVV10's value. RPBE, without dispersion, has the same sign as r²SCAN+rVV10."}], "rate_constants": {"about": "log₁₀ of rates in s⁻¹ over one saddle at one site, by harmonic transition-state theory. Each takes its method's energies, and r²SCAN+rVV10's quantum vibrations of the atoms that the zero-point terms cover, with those under 50 cm⁻¹ raised to that. The spread is that of the methods with dispersion. It isn't the whole error, since tunnelling, other paths, anharmonic motion and the other atoms' entropy are left out. None is given where a barrier is too low for the theory, or from a molecule that the method binds by under 3kT. They haven't been checked against measurements, and aren't rates of growth or etching.", "tables": [{"of": "From the adsorbed complex over the saddle. The molecule can desorb instead, so this doesn't rank gases by how readily they react.", "rates": [{"celsius": 400, "log10_per_second": {"r²SCAN+rVV10": 10.0, "HSE06-D3(BJ)": 9.9, "rev-vdW-DF2": 9.9, "RPBE": null}, "spread_in_decades": 0.1}, {"celsius": 600, "log10_per_second": {"r²SCAN+rVV10": 10.5, "HSE06-D3(BJ)": 10.5, "rev-vdW-DF2": 10.4, "RPBE": null}, "spread_in_decades": 0.1}, {"celsius": 800, "log10_per_second": {"r²SCAN+rVV10": 10.8, "HSE06-D3(BJ)": 10.8, "rev-vdW-DF2": 10.7, "RPBE": null}, "spread_in_decades": 0.1}, {"celsius": 1000, "log10_per_second": {"r²SCAN+rVV10": 11.0, "HSE06-D3(BJ)": 11.0, "rev-vdW-DF2": 11.0, "RPBE": null}, "spread_in_decades": 0.0}]}, {"of": "Backwards from the path's end over the saddle.", "rates": [{"celsius": 400, "log10_per_second": {"r²SCAN+rVV10": -3.0, "HSE06-D3(BJ)": -2.9, "rev-vdW-DF2": -1.9, "RPBE": -0.9}, "spread_in_decades": 1.1}, {"celsius": 600, "log10_per_second": {"r²SCAN+rVV10": 0.7, "HSE06-D3(BJ)": 0.8, "rev-vdW-DF2": 1.5, "RPBE": 2.3}, "spread_in_decades": 0.8}, {"celsius": 800, "log10_per_second": {"r²SCAN+rVV10": 3.0, "HSE06-D3(BJ)": 3.1, "rev-vdW-DF2": 3.7, "RPBE": 4.3}, "spread_in_decades": 0.7}, {"celsius": 1000, "log10_per_second": {"r²SCAN+rVV10": 4.5, "HSE06-D3(BJ)": 4.6, "rev-vdW-DF2": 5.2, "RPBE": 5.7}, "spread_in_decades": 0.7}]}]}, "notes": ["HSE06-D3(BJ)'s values are less sure, since the program warned of the surface before the step, the saddle, the path's end and the adsorbed complex (dispersion reference change)."], "states": {"about": "All of these are r²SCAN+rVV10's, unless a key names another method. An atom's number is its place in the cell, and a bonded neighbour is any atom within about 1.3 times the sum of the covalent radii, which at a saddle can be a mere contact. Energies count from the surface before the step, with any arriving gas far away. An imaginary wavenumber is from DFT's curvature along a direction that the optimiser's model gave, so its size is a lower limit. Stiff vibrations are the harmonic ones above 1300 cm⁻¹, of the atoms around the reacting bonds alone. Bader's charges are left out where their basins were doubtful, and on a slab with covalent bonds between like atoms, where their signs can mislead. Löwdin's are on another scale, and are too positive by the electrons that their orbitals miss, as their mean shows. A slab's gap and edges are those of the whole thin slab at its k-points, surface states and underside included, so they aren't the material's own. Those points omit Γ, so they can overstate even the slab's gap, and serve only to compare states. Where a molecule has no bound empty level, its LUMO is a state of its box. The dipole is the whole cell's, and is positive where its positive end is on top.", "in_order": [{"state": "the surface before the step", "is": "a minimum", "bonded_neighbours_Å": {"Si11": "Si12 2.34, Si23 2.39, Si27 2.39", "Si12": "Si24 2.33, Si28 2.33, Si11 2.34"}, "loewdin_charges_e": {"Si11": -0.12, "Si12": 0.24, "mean of all atoms": 0.04}, "gap_eV": {"r²SCAN+rVV10": 0.58, "HSE06-D3(BJ)": 0.96}, "band_edges_from_the_vacuum_eV": {"r²SCAN+rVV10": {"highest_filled": -5.34, "lowest_empty": -4.76}, "HSE06-D3(BJ)": {"highest_filled": -5.51, "lowest_empty": -4.55}}, "dipole_e_Å": -0.33}, {"state": "the arriving gas", "is": "a molecule of GeC₄H₁₂", "lengths_Å": {"Ge145–H159": 1.53}, "stiff_vibrations_per_cm": [1446, 2127, 2136, 2138, 3015, 3064], "bonded_neighbours_Å": {"Ge145": "H161 1.53, H159 1.53, H160 1.53, C146 1.96", "H159": "Ge145 1.53"}, "loewdin_charges_e": {"Ge145": 0.52, "H159": -0.05, "mean of all atoms": 0.03}, "homo_lumo_gap_eV": {"r²SCAN+rVV10": 7.05, "HSE06-D3(BJ)": 7.29}}, {"state": "the adsorbed complex", "is": "a minimum off the path, the lowest that was found with the gas whole, which may lie at another site", "energy_eV": -0.85, "lengths_Å": {"Ge145–H159": 1.63, "H159–Si12": 1.73, "Ge145–Si12": 3.19}, "stiff_vibrations_per_cm": [1431, 1755, 2159, 2190, 2997, 3049], "bonded_neighbours_Å": {"Si12": "H159 1.73, Si24 2.35, Si28 2.35, Si11 2.41", "Ge145": "H160 1.52, H161 1.52, H159 1.63, C146 1.95", "H159": "Ge145 1.63, Si12 1.73"}, "loewdin_charges_e": {"Si12": 0.24, "Ge145": 0.66, "H159": -0.09, "mean of all atoms": 0.04}, "gap_eV": {"r²SCAN+rVV10": 0.6, "HSE06-D3(BJ)": 0.98}, "dipole_e_Å": 0.3}, {"state": "the path's start", "is": "a minimum", "energy_eV": -0.76, "lengths_Å": {"Ge145–Si11": 3.99, "H159–Si12": 1.72, "Ge145–H159": 1.63}}, {"state": "the saddle", "is": "a saddle", "energy_eV": -0.54, "lengths_Å": {"Ge145–Si11": 3.03, "H159–Si12": 1.59, "Ge145–H159": 1.82}, "angles_deg": {"H159–Ge145–Si11": 73, "Ge145–H159–Si12": 123}, "imaginary_wavenumber_per_cm": 106, "stiff_vibrations_per_cm": [1422, 1708, 2052, 2133, 2982, 3050], "bonded_neighbours_Å": {"Si11": "Si23 2.37, Si27 2.37, Si12 2.40", "Si12": "H159 1.59, Si24 2.36, Si28 2.36, Si11 2.40", "Ge145": "H160 1.52, H161 1.54, H159 1.82, C146 1.96", "H159": "Si12 1.59, Ge145 1.82"}, "loewdin_charges_e": {"Si11": -0.19, "Si12": 0.21, "Ge145": 0.63, "H159": -0.05, "mean of all atoms": 0.04}, "gap_eV": {"r²SCAN+rVV10": 0.61, "HSE06-D3(BJ)": 0.99}, "dipole_e_Å": 0.23}, {"state": "the path's end", "is": "a minimum", "energy_eV": -2.7, "lengths_Å": {"Ge145–Si11": 2.38, "H159–Si12": 1.49, "Ge145–H159": 3.97}, "stiff_vibrations_per_cm": [1446, 2085, 2111, 2154, 3010, 3061], "bonded_neighbours_Å": {"Si11": "Si27 2.36, Si23 2.36, Si12 2.41, Ge145 2.38", "Si12": "H159 1.49, Si24 2.36, Si28 2.36, Si11 2.41", "Ge145": "H161 1.53, H160 1.53, C146 1.96, Si11 2.38", "H159": "Si12 1.49"}, "loewdin_charges_e": {"Si11": 0.05, "Si12": 0.15, "Ge145": 0.41, "H159": -0.04, "mean of all atoms": 0.04}, "gap_eV": {"r²SCAN+rVV10": 0.63, "HSE06-D3(BJ)": 1.02}, "dipole_e_Å": -0.07}]}, "structures": {"about": "Positions in Å of the reacting groups and the atoms that hold them, with the vacuum along +z. The slab is periodic in its plane, so two bonded atoms may be printed a cell apart. The minima and saddles are r²SCAN+rVV10's.", "the path's start": "Si11 8.29 7.70 15.30; Si12 10.63 7.68 14.72; Si23 7.80 5.89 13.81; Si24 11.41 5.67 13.78; Si27 7.80 9.49 13.80; Si28 11.41 9.70 13.78; Ge145 11.39 7.90 17.80; C146 10.92 6.19 18.61; C147 9.48 5.71 18.45; C148 9.35 4.29 18.98; H149 8.34 3.91 18.85; H150 10.03 3.61 18.45; H151 9.59 4.25 20.04; C152 8.48 6.64 19.14; H153 7.46 6.27 19.01; H154 8.69 6.69 20.21; H155 8.51 7.65 18.73; H156 9.24 5.70 17.37; H157 11.62 5.47 18.20; H158 11.16 6.30 19.68; H159 11.49 7.61 16.20; H160 10.41 9.05 17.91; H161 12.83 8.33 18.07", "the saddle": "Si11 8.34 7.68 15.18; Si12 10.70 7.69 14.77; Si23 7.79 5.85 13.77; Si24 11.41 5.67 13.78; Si27 7.79 9.52 13.79; Si28 11.41 9.71 13.78; Ge145 10.03 7.67 17.69; C146 9.32 5.94 18.26; C147 7.89 5.54 17.92; C148 7.63 4.11 18.37; H149 6.62 3.79 18.08; H150 8.34 3.41 17.92; H151 7.71 4.02 19.46; C152 6.87 6.51 18.51; H153 5.86 6.22 18.24; H154 6.94 6.51 19.60; H155 7.03 7.53 18.15; H156 7.79 5.58 16.82; H157 10.04 5.21 17.90; H158 9.45 6.00 19.36; H159 11.19 7.69 16.29; H160 9.30 9.00 17.88; H161 11.38 7.81 18.42", "the path's end": "Si11 8.46 7.70 15.01; Si12 10.86 7.69 14.98; Si23 7.80 5.82 13.75; Si24 11.41 5.71 13.80; Si27 7.80 9.58 13.74; Si28 11.41 9.66 13.80; Ge145 7.48 7.67 17.18; C146 7.53 5.83 17.87; C147 6.30 5.00 17.47; C148 6.59 3.51 17.60; H149 5.73 2.91 17.30; H150 7.45 3.21 16.99; H151 6.84 3.26 18.64; C152 5.09 5.38 18.32; H153 4.21 4.82 18.01; H154 5.28 5.16 19.37; H155 4.85 6.45 18.24; H156 6.06 5.20 16.42; H157 8.44 5.38 17.47; H158 7.63 5.86 18.95; H159 11.36 7.69 16.38; H160 6.03 8.17 17.05; H161 8.23 8.65 18.09"}, "run_times": ["relaxations with the learned potential PET-MAD and D3(BJ) (144 atoms): 34 s on 8 vCPUs (AMD EPYC).", "r²SCAN+rVV10 relaxation in our DFT code, with the learned potential PET-MAD choosing the steps, 5 runs (144 to 161 atoms): 44 to 321 s each on 16 vCPUs (AMD EPYC, Intel Xeon).", "r²SCAN+rVV10 single point in our DFT code, with a search for lower electronic states, 8 runs (144 to 161 atoms): 110 to 356 s each on 16 vCPUs (AMD EPYC, Intel Xeon, Intel Xeon 6975P-C).", "search for the step's paths with the learned potential PET-MAD and D3(BJ), 2 runs (161 to 175 atoms): 4,461 to 4,660 s each on 16 vCPUs (AMD EPYC).", "r²SCAN+rVV10 relaxation of a molecule in our DFT code, with the learned potential PET-MAD choosing the steps (17 atoms): 28 s on 8 vCPUs (AMD EPYC).", "r²SCAN+rVV10 single point of a molecule in our DFT code, with a search for lower electronic states (17 atoms): 31 s on 8 vCPUs (AMD EPYC).", "r²SCAN+rVV10 search for saddles and their ends in our DFT code, with the learned potential PET-MAD choosing the steps (161 atoms): 1,460 s on 16 vCPUs (AMD EPYC).", "rev-vdW-DF2 single point of a molecule in our DFT code, with a search for lower electronic states (17 atoms): 20 s on 8 vCPUs (AMD EPYC).", "RPBE single point of a molecule in our DFT code, with a search for lower electronic states (17 atoms): 12 s on 8 vCPUs (AMD EPYC).", "HSE06-D3(BJ) single point of a molecule in our DFT code, with a search for lower electronic states (17 atoms): 27 s on 8 vCPUs (AMD EPYC).", "rev-vdW-DF2 single point in our DFT code, with a search for lower electronic states (144 atoms): 59 s on 16 vCPUs (AMD EPYC).", "RPBE single point in our DFT code, with a search for lower electronic states (144 atoms): 51 s on 16 vCPUs (AMD EPYC).", "HSE06-D3(BJ) single point in our DFT code, with a search for lower electronic states (144 atoms): 22 s on one H200.", "rev-vdW-DF2 single points on 3 structures in our DFT code, with a search for lower electronic states (161 atoms): 711 s on 16 vCPUs (Intel Xeon).", "RPBE single points on 3 structures in our DFT code, with a search for lower electronic states (161 atoms): 295 s on 16 vCPUs (Intel Xeon).", "HSE06-D3(BJ) single points on 3 structures in our DFT code, with a search for lower electronic states (161 atoms): 2,888 s on 16 vCPUs (Intel Xeon).", "r²SCAN+rVV10 force constants by finite differences in our DFT code, 4 runs (144 to 161 atoms): 368 to 2,258 s each on 16 vCPUs (AMD EPYC, Intel Xeon).", "r²SCAN+rVV10 force constants by finite differences in our DFT code (17 atoms): 189 s on 8 vCPUs (AMD EPYC)."]}